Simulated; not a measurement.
{"formula": "La3Pt8Bi", "space_group": "R3m", "property": "electric field gradients and quadrupole couplings", "method": {"name": "r²SCAN", "program": "dft", "known_error": "These runs use's own PAW data, which differ from the ground state's."}, "notes": ["Spin–orbit coupling is left out, which can move the gradients at and beside Pt and Bi. In our tests it moved some heavy elements' by next to nothing, and Bi's in Bi₂Se₃ by over half."], "values": {"sites": {"La1": {"Vzz_1e21_V_per_m2": 5.98, "asymmetry": 0.0, "isotope": "139La", "quadrupole_coupling_size_MHz": 29.8, "highest_NQR_line_MHz": 6.39}, "La2": {"Vzz_1e21_V_per_m2": 1.94, "asymmetry": 0.0, "isotope": "139La", "quadrupole_coupling_size_MHz": 9.67, "highest_NQR_line_MHz": 2.07}, "La3": {"Vzz_1e21_V_per_m2": 2.83, "asymmetry": 0.0, "isotope": "139La", "quadrupole_coupling_size_MHz": 14.1, "highest_NQR_line_MHz": 3.02}, "Pt1": {"Vzz_1e21_V_per_m2": -24.2, "asymmetry": 0.0}, "Pt2": {"Vzz_1e21_V_per_m2": -21.7, "asymmetry": 0.0}, "Pt3": {"Vzz_1e21_V_per_m2": -21.4, "asymmetry": 0.22}, "Pt4": {"Vzz_1e21_V_per_m2": -28.7, "asymmetry": 0.07}, "Bi": {"Vzz_1e21_V_per_m2": 22.8, "asymmetry": 0.0, "Vzz_axis": "along c", "isotope": "209Bi", "quadrupole_coupling_size_MHz": 232, "highest_NQR_line_MHz": 38.7}}}, "structure": {"cell": {"a": 5.558, "c": 26.889}, "sites": [["La", "3a", 0, 0, 0], ["La", "3a", 0, 0, 0.1299], ["La", "3a", 0, 0, 0.5169], ["Pt", "3a", 0, 0, 0.318], ["Pt", "3a", 0, 0, 0.8189], ["Pt", "9b", 0.1638, 0.8362, 0.4046], ["Pt", "9b", 0.1688, 0.8312, 0.9001], ["Bi", "3a", 0, 0, 0.6466]], "relaxed_in": "r²SCAN", "starting_structure": "a calculated one from the Alexandria database"}, "ground_state": {"method": "r²SCAN", "program": "dft", "energy_above_hull_meV_per_atom": 49, "magnetic_order": "none"}, "notes_on_the_results": {"notes": ["The gradients are for atoms at rest. Vzz is the tensor's principal value of largest size. A coupling is the size of eQVzz/h, for the isotope's tabulated quadrupole moment Q (Stone, IAEA, INDC(NDS)-0833, 2021, and for Bi arXiv:2503.19488). A site's number counts its element's sites in the structure's order.", "By Löwdin's projections in the DFT code, Bi's p orbital along the axis of Vzz holds 1.02 electrons, and the two across it 1.10 each on average. These counts move charge from anions to cations, so they compare only between sites with like neighbours, and to about 0.03 electron. In our tests an imbalance of under 0.2 electron followed the gradient poorly.", "The gradient at Pt1, Pt2, Pt3 and Pt4 is what is left of large parts that cancel.", "At La1, La2, La3, Pt1, Pt2, Pt3 and Pt4, a coarser mesh of k-points may change the gradient by up to a quarter, or by 0.04 × 10²¹ V/m² where it is small.", "We haven't compared a gradient at Pt1, Pt2, Pt3 and Pt4 with measurement, so the known error doesn't cover it."]}, "run_times": {"this_property": ["r²SCAN single point with electric field gradients (12 atoms, 864 k-points): 2.3 min on 4 vCPUs (Intel Xeon).", "r²SCAN single point with electric field gradients on a coarser k-mesh as a check (12 atoms, 392 k-points): 2.0 min on 4 vCPUs (Intel Xeon).", "r²SCAN single point (12 atoms, 392 k-points): 84 s on 4 vCPUs (Intel Xeon).", "Together these used 23 vCPU-minutes."]}}